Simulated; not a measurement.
{"formula": "Y8C3As2", "space_group": "C2/m", "property": "orbital make-up of the electronic states", "method": {"name": "r²SCAN, with Löwdin's projections of the states", "program": "our DFT code", "known_error": "In our tests on 61 crystals, our DFT code and VASP agreed within 0.05 eV on a centre and 1 point on a share nine times in ten, but another choice of orbitals often changes a share by 10 to 60% of itself, and typically moves a centre by 0.1 eV, or by 0.3 for an early metal's d and 0.7 for a metal's p."}, "notes": ["Our DFT code projects the states on free atoms' orbitals, made orthogonal by Löwdin's method, and our own script averages over energy, so counts and shares are approximate.", "A shell's centre is the mean energy of the middle 80% of its filled states, over all its element's atoms, and its marks are the means around their 10% and 90% points. Its count includes its share of the bonds, so a formally empty shell has one too.", "Energies are from the Fermi level, and states are counted down to −17 eV. A shell may have gaps between its marks, so its centre is a mean and needn't be a level. Weight in a distant band can pull a mark far out, and the centre too.", "Densities of states are of both spins, and are converged to about 5%, except beside narrow peaks and in dips. Those at the Fermi level are averaged over about 0.1 eV, so beside a steep edge they take in its tail.", "The rest of the states lies in shells that aren't named, such as most elements' outer s, or in no orbital, as between the atoms. Most metals' empty p shells aren't projected on, so their neighbours' counts and shares take in part of that weight.", "The d shell of Y is wide enough to take in part of the neighbours' states, so its weight in the filled states and at the Fermi level can be too high.", "The remaining notes are on the crystal's structure and ground state.", "r²SCAN can give a metal moments that are too large, or that the real one lacks, and can choose the wrong order."], "structure": {"cell": {"a": 13.976, "b": 7.301, "c": 6.432, "beta": 106.46}, "sites": [["Y", "4i", 0.0972, 0, 0.3957], ["Y", "4i", 0.4033, 0, 0.5904], ["Y", "8j", 0.1034, 0.2431, 0.8897], ["C", "2a", 0, 0, 0], ["C", "4h", 0, 0.2466, 0.5], ["As", "4i", 0.2538, 0, 0.8123]], "relaxed_in": "r²SCAN", "starting_structure": "a calculated one from the Alexandria database"}, "values": {"filled_shells": {"Y 4d": {"electrons_per_atom": 1.9, "centre_eV": null, "lower_mark_eV": null, "upper_mark_eV": -0.3}, "C 2p": {"electrons_per_atom": 3.4, "centre_eV": -2.14, "lower_mark_eV": -3.3, "upper_mark_eV": -1.6}, "As 4s": {"electrons_per_atom": 1.5, "centre_eV": -10.93, "lower_mark_eV": -11.1, "upper_mark_eV": -10.1}, "As 4p": {"electrons_per_atom": 4.0, "centre_eV": -2.87, "lower_mark_eV": -3.8, "upper_mark_eV": -1.8}}, "states_at_the_fermi_level_per_eV_per_atom": 0.47, "mean_states_per_eV_per_atom_in_ranges_from_the_fermi_level": {"−1.5 to 0 eV": 0.31, "−0.3 to 0 eV": 0.5, "0 to 0.3 eV": 0.53, "0 to 1.5 eV": 0.64}, "shares_at_the_fermi_level_percent": {"Y 4d": 79, "C 2p": 4, "As 4p": 4, "the rest": 13}, "states_at_the_fermi_level_per_eV_per_atom_of_its_element": {"Y 4d": 0.6, "C 2p": 0.085, "As 4s": 0.011, "As 4p": 0.11}}, "ground_state": {"method": "r²SCAN", "program": "our DFT code", "energy_above_hull_meV_per_atom": 121, "magnetic_order": "ferromagnetic", "kind_of_order_is_decided_in_this_method": false}, "notes_on_the_results": {"notes": ["Part of Y 4d lies far down, among the s bands, which pull its lower mark down to −7.3 eV, and can pull its centre too, which comes out at −2.19 eV, so neither is given as a value.", "Within 1.5 eV of the Fermi level the density of states, per eV and atom and averaged over about 0.1 eV, is highest (0.76) at +0.90 eV. Within 1.5 eV of the Fermi level it is lowest (0.012) at −1.35 eV."]}, "run_times": {"this_property": ["Our DFT code, r²SCAN single point with density of states (13 atoms, 6×6×6 k-mesh, 1,100-point k-mesh for the density of states, spin-polarised): 86 s on 16 vCPUs (AMD EPYC)."]}}